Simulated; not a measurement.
{"formula": "CoPdAl2", "space_group": "P4/mmm", "property": "plasma frequency and Fermi velocity", "method": {"name": "r²SCAN", "program": "The DFT code and BoltzTraP2 26.3.1", "known_error": "In our tests on 28 metals, its plasma frequencies missed the measured ones by 13% in the median and were mostly too high, most of all in the magnets Fe and FeSn, at 1.7 and 2.6 times the measured."}, "notes": ["BoltzTraP2 interpolated the bands from 354 irreducible k-points. The sums over the Fermi surface are at 300 K, without spin–orbit coupling. The plasma frequency is Drude's, unscreened. All electrons are taken to have one mean free path λ, which isn't calculated. Correlations that make electrons heavier are left out.", "These are the figures of the magnetic order that is given, and can change much with that order.", "The remaining notes are on the crystal's structure and ground state.", "r²SCAN puts the magnetic metals Cr, Fe and Co too low in energy beside many of their compounds, so one that has been made can seem unstable, most of all where that element is among its competing phases.", "r²SCAN can give a metal moments that are too large, or that the real one lacks, and can choose the wrong order."], "structure": {"cell": {"a": 2.944, "c": 5.933}, "sites": [["Co", "1a", 0, 0, 0], ["Pd", "1b", 0, 0, 0.5], ["Al", "2h", 0.5, 0.5, 0.227]], "relaxed_in": "r²SCAN", "starting_structure": "a calculated one from the Alexandria database"}, "values": {"plasma_frequency_eV": 6.45, "rms_fermi_velocity_1e5_m_per_s": 8.82, "resistivity_times_mean_free_path_1e-16_ohm_m2": 10.8, "lowest_plasma_frequency_eV": 5.56, "highest_plasma_frequency_eV": 6.85, "resistivity_times_mean_free_path_along_best_axis_1e-16_ohm_m2": 9.54, "resistivity_times_mean_free_path_along_worst_axis_1e-16_ohm_m2": 14.6, "spin_polarisation_of_current_percent": 43}, "ground_state": {"method": "r²SCAN", "program": "dft", "energy_above_hull_meV_per_atom": 15, "magnetic_order": "ferromagnetic"}, "notes_on_the_results": {"notes": ["The plasma frequency is 6.85 eV in the ab plane and 5.56 along c, with a root mean square of 6.45.", "The resistivity times λ is 9.54 × 10⁻¹⁶ Ω m² in the ab plane and 14.6 along c, with a harmonic mean of 10.8.", "The mean plasma frequency is 5.44 eV for the majority spin and 3.46 eV for the minority spin, which add in squares. In these sums the two spins have 0.16 and 0.11 states per eV and atom, with root-mean-square velocities of 9.66 and 7.42 × 10⁵ m/s. With one relaxation time, the current's spin polarisation is 43%, in favour of the majority spin."]}, "run_times": {"this_property": ["r²SCAN single point with band energies, 3 runs (4 atoms, 4,096 k-points, spin-polarised): from 10 s (bands at 140 k-points) to 12 s (bands at 354 k-points) on 16 vCPUs (AMD EPYC), summing to 33 s.", "BoltzTraP2, band interpolation and Boltzmann transport, 2 runs (4 atoms, 6 bands): 12 s (354 irreducible k-points) and 13 s (140 irreducible k-points) on 4 vCPUs (AMD EPYC).", "Together these used 10 vCPU-minutes."]}}